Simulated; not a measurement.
{"formula": "AgPd2Te2", "space_group": "C2/m", "property": "Bader charges", "method": {"name": "r²SCAN, with Bader's analysis of the density", "program": "our DFT code", "known_error": "In our tests on over 100 crystals, our DFT code's and VASP's mean charges of an element differed by 0.01 e in the median, and by about 0.3 e at most, in perchlorates, where our DFT code's match a calculation with all the electrons."}, "notes": ["A Bader charge is not an oxidation state: in a salt it's usually smaller, and in an alloy it also counts how the atoms share the space.", "Our own script averages the atoms' charges, and gives any maximum of the density on a bond between two like atoms of a non-metal or metalloid to those atoms.", "Electrons between the atoms, as in an electride, count as an atom's unless the density has a maximum there.", "The values leave out spin–orbit coupling."], "structure": {"cell": {"a": 7.861, "b": 4.562, "c": 6.115, "beta": 90.11}, "sites": [["Ag", "2a", 0, 0, 0], ["Pd", "4i", 0.334, 0, 0.1736], ["Te", "4i", 0.3315, 0, 0.7122]], "relaxed_in": "r²SCAN", "starting_structure": "a calculated one from the Alexandria database"}, "values": {"mean_charges_e": {"Ag": 0.19, "Pd": -0.17, "Te": 0.07}, "mean_basin_volumes_Å3": {"Ag": 17.6, "Pd": 18.2, "Te": 27.9}}, "ground_state": {"method": "r²SCAN", "program": "our DFT code", "energy_above_hull_meV_per_atom": 111, "magnetic_order": "none"}, "notes_on_the_results": {"notes": ["The remaining notes are on the crystal's structure and ground state.", "The crystal's structure is within 0.1 Å of space group P-3m1."]}, "run_times": {"this_property": ["Our DFT code, r²SCAN single point with Bader charges (5 atoms, 847 k-points): 37 s on 4 vCPUs (Intel Xeon)."]}}